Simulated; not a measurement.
{"title": "The residual resistivity of NiSi2 (fluorite) with vacancies on sites of Ni, 5.8 for each 100 of all its sites, which is 17% of its Ni sites", "composition, at.%": {"Ni": 29.2, "Si": 70.8}, "the perfect crystal": "NiSi2 (fluorite), Fm-3m (225)", "series": ["The residual resistivity of NiSi2 (fluorite) with vacancies on sites of Ni", "The residual resistivity of NiSi2 (fluorite) with defects, about 6 for each 100 of all the crystal's sites", "The residual resistivity of silicides with vacancies on sites of the other element, about 6 for each 100 of all the crystal's sites"], "method": "The Kubo–Greenwood formula, summed by our own script on the levels and velocities of plane-wave PAW DFT in VASP 6.6.1, in r²SCAN, PBEsol and LDA, all on structures that PBEsol relaxed at 400 eV on 2×2×2 k-points. Each method has one self-consistent run on each cell, on 8 other inequivalent k-points, at 400 eV, with a Gaussian smearing of 0.1 eV and the PBE PAW datasets Si and Ni. These cells have no spin, since PBEsol, begun with parallel moments, had kept none over 0.15 μB by the end of its relaxation, though its iterations can lose weak ones. A periodic cell conducts perfectly by itself, so each one's conductivity, as a mean over directions, was summed with an added scattering rate η of 0.1 to 0.5 eV (a Lorentzian's half width), and fitted to 1/(ρ + aη) + cη. The result is the cells' mean ρ, and the extrapolation is our own. The atoms are at rest, so it leaves out phonons, as well as grain boundaries, surfaces, spin–orbit coupling and localisation beyond the cell.", "structures found by": "Three supercells of different shapes each had 69 Ni and 138 Si sites. In each, 12 random Ni atoms were taken out. Each cell was shaken and relaxed on the learned potential PET-MAD, and PBEsol then relaxed its atoms and its cell. The disorder is frozen in, and wasn't annealed. We didn't calculate whether the crystal would hold so much, or would hold it in this form, so a real film may instead have other defects, clusters or a second phase.", "our tests": "We compared about 680 of our results with about 3 defects for each 100 sites, in PBEsol, with the dilute limit by another method and program, which they needn't match exactly. In hosts with ample carriers, about 530 defects with no spin gave a median of 0.99 times that limit, with four fifths between 0.78 and 1.22 times, and all between 0.3 and 2.5. Another 70 weak scatterers, whose limit is under 5 µΩ·cm, gave 0.8 to 2.3 times, and 34 that were run with spin 0.2 to 1.9. In semimetals and other hosts with few carriers, 46 gave 0.1 to 3.3 times. That leaves out the cases that we call unresolved and ten whose guests lay in another place, and no larger amount was compared. The functionals share these errors, so their spread is no bound on them.", "lab check": "This method narrowly passed its lab check on crystals. r²SCAN (or PBEsol, for three with moments) was off by a factor of 1.32 on average, where our limit for passing is 1.35, against the measured residual resistivities of 21 crystals with 2 to 26% of vacancies or solutes. It gave 0.6 to 1.3 times the measured value, but 3.5 times for one nitride whose perfect crystal is unstable. It put in the right order all ten pairs that differ only in amount, and whose measured values differ by over 20%. None had interstitials or exchanged atoms, and none was of NiAl, TiN, Ru, Mo, Rh or Ir.", "results": {"r²SCAN": {"the residual resistivity, in µΩ·cm": 48.5, "the same from each cell alone, µΩ·cm": [49.6, 46.6, 49.2], "the same from η of 0.2 to 0.6 eV, µΩ·cm": 52.7, "the same for the perfect crystal, which should give zero, µΩ·cm": 1.5, "states at the Fermi level, per eV and atom": 0.28, "the perfect crystal's states there": 0.26}, "PBEsol": {"the residual resistivity, in µΩ·cm": 46.3, "the same from each cell alone, µΩ·cm": [47.3, 46.3, 45.4], "the same from η of 0.2 to 0.6 eV, µΩ·cm": 49.9, "the same for the perfect crystal, which should give zero, µΩ·cm": 0.9, "states at the Fermi level, per eV and atom": 0.31, "the perfect crystal's states there": 0.31}, "LDA": {"the residual resistivity, in µΩ·cm": 45.8, "the same from each cell alone, µΩ·cm": [46.8, 46.0, 44.5], "the same from η of 0.2 to 0.6 eV, µΩ·cm": 49.2, "the same for the perfect crystal, which should give zero, µΩ·cm": 0.8, "states at the Fermi level, per eV and atom": 0.31, "the perfect crystal's states there": 0.31}}, "the methods' range, as % of their mean": 6, "the resistivity over the number of defects for each 100 of all the sites, µΩ·cm": {"r²SCAN": 8.4, "PBEsol": 8.0, "LDA": 7.9}, "each element's rough share of the states at the Fermi level within the atoms' spheres, in r²SCAN, %": {"Ni": 60, "Si": 40}, "the relaxed cells, in PBEsol": {"density, g/cm³": 4.56, "the perfect crystal's density, g/cm³": 4.87, "swelling over the perfect crystal with as many sites, % by volume (unsure by 0.5 points or more)": -2.8, "the largest principal strain of any cell against the perfect crystal, at equal volumes, % (unsure by up to 2 points)": 0.4, "rms move of the atoms from their sites, Å": 0.1, "shortest and typical distance from an atom of the first element to the nearest of the second, Å": {"Ni–Ni": [3.65, 3.73], "Ni–Si": [2.3, 2.31], "Si–Si": [2.37, 2.56]}}, "the first cell": {"vectors, Å": [[5.304, -7.968, 7.992], [-10.689, -8.037, -2.679], [8.002, -8.013, -10.732]], "atoms, Å": [["Si", 1.38, -14.75, -9.3], ["Si", 3.97, -12.04, -6.73], ["Si", 4.06, -11.92, -9.48], ["Si", 6.57, -9.24, -6.77], ["Si", 6.51, -9.34, -9.39], ["Si", -1.44, -14.62, -9.45], ["Si", 1.3, -17.22, -6.72], ["Si", 3.98, -14.68, -4.05], ["Si", 3.9, -14.75, -6.82], ["Si", 6.66, -11.97, -4.06], ["Si", 6.63, -12.01, -6.74], ["Si", -1.35, -17.23, -6.69], ["Si", -1.44, -17.3, -9.37], ["Si", 1.31, -14.84, -6.73], ["Si", 3.97, -17.34, -4.08], ["Si", 6.67, -14.68, -1.37], ["Si", 6.67, -14.66, -4.06], ["Si", 9.29, -11.96, -1.38], ["Si", 9.32, -11.97, -4.02], ["Si", 1.22, -17.29, -4.14], ["Si", 6.61, -17.34, -1.4], ["Si", 4.12, -6.67, -6.71], ["Si", 9.36, -14.73, -1.3], ["Si", 1.26, -20.15, -1.35], ["Si", 1.39, -20.08, -4.01], ["Si", 3.94, -17.37, -1.39], ["Si", -1.42, -12.14, -9.45], ["Si", 1.36, -9.34, -6.7], ["Si", -1.35, -14.73, -6.61], ["Si", 1.35, -12.02, -4.03], ["Si", 1.31, -12.0, -6.73], ["Si", 4.08, -9.26, -3.96], ["Si", 4.05, -9.26, -6.79], ["Si", -4.12, -14.57, -6.59], ["Si", -4.13, -14.6, -9.53], ["Si", -1.4, -12.12, -6.61], ["Si", 1.18, -14.74, -4.13], ["Si", 4.07, -11.95, -1.3], ["Si", 3.96, -12.02, -4.07], ["Si", 6.49, -9.31, -1.4], ["Si", 6.57, -9.25, -4.03], ["Si", -1.37, -14.68, -4.19], ["Si", 1.3, -17.36, -1.38], ["Si", 3.95, -14.67, 1.3], ["Si", 3.95, -14.65, -1.4], ["Si", 6.56, -11.94, 1.24], ["Si", 6.6, -11.89, -1.31], ["Si", -1.38, -17.36, -1.43], ["Si", -1.27, -17.31, -4.12], ["Si", 1.27, -14.65, -1.41], ["Si", 6.63, -14.66, 1.29], ["Si", -6.63, -12.12, -6.8], ["Si", 9.37, -12.04, 1.36], ["Si", -4.01, -9.39, -6.72], ["Si", -4.02, -12.17, -6.72], ["Si", -1.42, -9.47, -3.96], ["Si", -1.35, -9.4, -6.71], ["Si", 1.29, -6.73, -4.0], ["Si", -1.5, -12.01, -4.09], ["Si", 1.26, -9.43, -1.28], ["Si", 1.33, -9.34, -4.0], ["Si", 4.08, -6.75, -1.46], ["Si", 4.15, -6.67, -4.04], ["Si", -3.89, -12.02, -4.02], ["Si", -1.4, -14.69, -1.41], ["Si", 1.23, -11.94, 1.24], ["Si", 1.23, -11.94, -1.33], ["Si", 4.06, -9.4, 1.24], ["Si", 4.11, -9.33, -1.38], ["Si", -4.0, -14.68, -1.39], ["Si", -4.02, -14.68, -4.2], ["Si", -1.34, -11.86, -1.37], ["Si", 1.29, -14.68, 1.29], ["Si", 3.96, -12.0, 3.99], ["Si", 4.05, -11.94, 1.22], ["Si", 6.64, -9.32, 3.98], ["Si", 6.58, -9.38, 1.18], ["Si", -1.37, -14.67, 1.29], ["Si", 1.33, -4.01, -4.03], ["Si", -6.65, -9.4, -4.03], ["Si", -1.38, -17.36, 1.28], ["Si", -4.01, -6.7, -4.01], ["Si", -3.95, -9.47, -3.94], ["Si", -1.41, -6.74, -1.27], ["Si", -1.35, -6.72, -4.0], ["Si", 1.35, -4.03, -1.36], ["Si", -3.95, -11.93, -1.47], ["Si", -1.34, -9.31, 1.15], ["Si", -1.45, -9.45, -1.27], ["Si", 1.35, -6.66, 1.3], ["Si", 1.31, -6.7, -1.36], ["Si", -6.64, -12.02, -1.38], ["Si", -6.71, -12.05, -4.05], ["Si", -3.86, -9.31, -1.33], ["Si", -1.28, -11.91, 1.21], ["Si", 1.31, -9.34, 3.97], ["Si", 1.24, -9.41, 1.21], ["Si", 3.99, -6.66, 3.98], ["Si", 4.0, -6.64, 1.28], ["Si", -4.01, -12.01, 1.3], ["Si", -1.37, -14.67, 3.99], ["Si", -3.95, -3.97, -1.25], ["Si", 1.31, -12.0, 3.96], ["Si", 3.9, -9.39, 6.76], ["Si", 3.98, -9.31, 3.95], ["Si", -4.07, -14.68, 4.0], ["Si", -4.03, -14.66, 1.28], ["Si", -1.38, -11.98, 3.98], ["Si", -9.39, -9.35, -3.99], ["Si", -6.68, -6.7, -1.33], ["Si", -6.72, -9.34, -1.34], ["Si", 3.98, -14.83, -9.38], ["Si", -3.94, -6.77, -1.27], ["Si", 6.59, -11.95, -9.47], ["Si", -1.41, -3.96, -1.29], ["Si", -9.34, -9.36, -1.32], ["Si", -4.05, -9.19, 1.32], ["Si", 6.66, -14.66, -6.76], ["Si", -1.43, -6.74, 1.23], ["Si", 9.33, -11.95, -6.73], ["Si", 1.3, -3.97, 1.33], ["Si", 1.41, -17.29, -9.33], ["Si", -4.03, -11.97, 3.95], ["Si", 6.64, -17.36, -4.06], ["Si", -1.34, -9.32, 3.99], ["Si", 9.33, -14.67, -4.04], ["Si", 1.32, -6.65, 3.97], ["Si", 1.29, -20.03, -6.72], ["Si", -6.69, -11.95, 1.32], ["Si", 3.91, -17.27, -6.82], ["Si", 6.65, -20.03, -4.07], ["Si", 4.13, -9.35, -9.38], ["Si", 9.38, -17.42, -4.0], ["Si", 11.98, -14.64, -1.24], ["Si", 11.97, -14.65, -4.07], ["Si", 3.87, -20.07, -4.0], ["Si", -1.43, -14.63, -11.97], ["Si", 1.33, -12.06, -9.36], ["Ni", -0.03, -16.01, -10.7], ["Ni", 2.7, -13.41, -10.7], ["Ni", -0.04, -18.62, -8.04], ["Ni", 5.3, -13.37, -8.11], ["Ni", 7.94, -10.65, -8.06], ["Ni", 2.62, -18.65, -5.43], ["Ni", 5.33, -15.99, -5.4], ["Ni", 8.02, -13.32, -5.4], ["Ni", 5.27, -18.72, -2.73], ["Ni", 8.01, -16.03, -2.72], ["Ni", 10.66, -13.34, -2.67], ["Ni", -2.86, -15.86, -8.06], ["Ni", -0.02, -13.41, -8.0], ["Ni", 2.68, -10.66, -8.08], ["Ni", 2.62, -13.41, -5.41], ["Ni", 5.29, -10.68, -5.4], ["Ni", 0.02, -18.72, -2.71], ["Ni", 2.6, -16.0, -2.73], ["Ni", 5.34, -13.33, -2.71], ["Ni", 7.96, -10.59, -2.72], ["Ni", 5.27, -16.01, -0.06], ["Ni", 7.97, -13.31, -0.04], ["Ni", -2.68, -10.79, -8.05], ["Ni", 0.01, -10.67, -5.37], ["Ni", 2.72, -7.99, -5.35], ["Ni", -2.72, -16.04, -2.82], ["Ni", -0.11, -13.3, -2.74], ["Ni", 2.72, -10.66, -2.68], ["Ni", -0.05, -16.02, -0.05], ["Ni", 2.62, -13.31, -0.05], ["Ni", 5.28, -13.34, 2.65], ["Ni", 7.95, -10.64, 2.6], ["Ni", -5.32, -10.76, -5.39], ["Ni", -2.69, -8.06, -5.36], ["Ni", -5.32, -13.36, -2.75], ["Ni", -0.1, -8.1, -2.6], ["Ni", 2.67, -5.38, -2.72], ["Ni", -2.68, -13.32, -0.06], ["Ni", 2.71, -8.02, -0.05], ["Ni", -2.71, -16.01, 2.65], ["Ni", -0.06, -13.32, 2.63], ["Ni", 2.65, -10.66, 2.59], ["Ni", 5.34, -7.98, 2.62], ["Ni", 5.29, -10.64, 5.34], ["Ni", -8.03, -10.7, -2.69], ["Ni", -5.33, -8.06, -2.68], ["Ni", -2.69, -5.35, -2.66], ["Ni", -5.31, -10.64, -0.04], ["Ni", -0.02, -5.32, -0.01], ["Ni", -5.38, -13.35, 2.63], ["Ni", -2.68, -10.6, 2.59], ["Ni", -0.01, -8.0, 2.6], ["Ni", 2.68, -5.28, 2.65], ["Ni", -2.74, -13.33, 5.33], ["Ni", 0.0, -10.68, 5.34], ["Ni", 2.64, -8.01, 5.32], ["Ni", 7.96, -8.0, -10.65]]}, "run_times": ["relaxations with the learned potential PET-MAD, and not DFT, 4 runs (195 to 207 atoms): 36 to 50 s each on 4 vCPUs (AMD EPYC).", "PBEsol test for moments, in VASP, 4 runs (195 to 207 atoms): 894 to 1,670 s each on 32 vCPUs (AMD EPYC, Intel Xeon).", "PBEsol relaxation, in VASP, 4 runs (195 to 207 atoms): 783 to 1,831 s each on 32 vCPUs (AMD EPYC).", "r²SCAN single point with optical matrix elements, in VASP, 6 runs (195 to 207 atoms): 1,506 to 18,837 s each on 32 vCPUs (AMD EPYC).", "PBEsol single point with optical matrix elements, in VASP, 6 runs (195 to 207 atoms): 970 to 1,722 s each on 32 vCPUs (AMD EPYC, Intel Xeon).", "LDA single point with optical matrix elements, in VASP, 6 runs (195 to 207 atoms): 933 to 2,445 s each on 32 vCPUs (AMD EPYC, Intel Xeon)."]}